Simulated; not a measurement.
{"formula": "Cu3(SeO3)2Br2", "space_group": "C2/m", "property": "a calculation that gave no result", "of": {"calculation": "magnetocrystalline anisotropy", "settings": {"functional": "r2SCAN", "self-consistent": false}}, "method": {"name": "magnetocrystalline anisotropy, for the crystal as relaxed in r²SCAN+U+rVV10 (U = 3 eV on Cu)", "program": "dft"}, "notes": ["The remaining notes are on the crystal's structure and ground state.", "In our tests on ten oxides and oxychlorides of divalent Cu, the gap in r²SCAN with a U missed measured ones by 0.4 eV on average, and was from 1.0 too narrow to 0.4 too wide.", "r²SCAN+U+rVV10 can choose the wrong magnetic order, or give one to a crystal that really has none."], "structure": {"cell": {"a": 9.034, "b": 6.192, "c": 7.944, "beta": 109.66}, "sites": [["Cu", "2a", 0, 0, 0], ["Cu", "4i", 0.409, 0, 0.1501], ["Se", "4i", 0.1634, 0, 0.7507], ["Br", "4i", 0.2847, 0, 0.3706], ["O", "4i", 0.3545, 0, 0.8727], ["O", "8j", 0.0876, 0.1912, 0.8636]], "relaxed_in": "r²SCAN+U+rVV10 (U = 3 eV on Cu)", "starting_structure": "a calculated one, made by putting other elements into a structure from the Materials Project or the Crystallography Open Database and relaxing it with the learned potential PET-OMat"}, "ground_state": {"method": "r²SCAN+U+rVV10", "program": "dft", "energy_above_hull_meV_per_atom": 8, "magnetic_order": "antiferromagnetic"}, "notes_on_the_results": {"notes": ["The anisotropy is not settled, since second variation couldn't be solved, and self-consistent runs alone aren't made for an order of so low a symmetry. The finest k-mesh has 50 points, with a smearing of 0.05 eV."]}, "run_times": {"this_calculation": ["r²SCAN single point with force-theorem magnetic anisotropy, stopped by an error (26 atoms, 24 k-points, spin-polarised): 78 s on 16 vCPUs (Intel Xeon).", "r²SCAN single point, 2 runs (26 atoms, spin-polarised): 18 s (50 k-points) and 32 s (24 k-points) on 16 vCPUs.", "pymatgen, Ewald sums of magnetic dipoles: 2 s on 4 vCPUs (AMD EPYC).", "Together these used 34 vCPU-minutes."]}}